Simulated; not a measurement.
{"step": "Hf(NH3)F2* → Hf(NH2)(HF)F*", "face": "HfN(100)", "about": "Part of a network of reactions for the thermal atomic layer deposition of HfN on itself. The slab was cut from the crystal at rev-vdW-DF2's lattice (a = 4.529 Å), and is 6.9 Å thick, with its lowest 50% of atoms held and Hf and N outermost. In rev-vdW-DF2 it had the lowest surface energy of 6 endings with the film's own formula, of 6 low-index faces that aren't polar, each in its smallest cell. In rev-vdW-DF2's tests of this slab with Cl, CO and an adatom, a finer k-mesh than the energies' moved an energy of adsorption by up to 0.02 eV (1.1%), a wider cell (where the site was the same) by 0.01 eV (0.6%), and more held layers by 0.07 eV (3.0%), where the percentages are of those energies' mean size. Its low work function can bring the program's warning of density in the vacuum, but 7.5 Å more vacuum moved the energies of NH₃, NH₂ and Br by at most 0.001 eV (0.1% of their binding). Vibrations are taken on a rigid slab, so by the reduced mass the stretch of a bond to one of its N, other than H's, can be a quarter or more too low.", "method": "Plane-wave PAW DFT in our DFT code. rev-vdW-DF2 made the structures and vibrations, from starts that learned potentials proposed, and r²SCAN+rVV10, optB88-vdW and RPBE are single points on those structures. optB88-vdW is close kin to rev-vdW-DF2, so their agreement shows little, and RPBE has no dispersion, so it binds large fragments too weakly. A star marks what is adsorbed. Each fragment is alone in its cell on a clean face, where a film that grows is crowded and rough. Energies are electronic, with no zero-point energy unless they say so. The slab is Hf40N40, with its lowest 40 atoms held, in a cell of 1.03 nm² by 25 Å, with a dipole correction. Its k-mesh is 2×2 shifted for structures and 3×3 for energies, which are extrapolated from a Gaussian smearing of 0.2 eV. Each energy had a search for lower electronic states. rev-vdW-DF2's also tested for a magnet, and the other methods have spin only where it found one. Wavenumbers are with the slab held still, so by the reduced mass the stretch of a bond to one of its atoms is too low, by up to about half where that atom is much the lighter. Reactants and products are each at their lowest found, and apart, from runs that aren't among those timed here. Atoms count as bonded within 1.22 times the sum of their covalent radii plus 0.1 Å, and hollows of different stacking aren't told apart.", "search": "The learned potential PET-MAD began 36 scans and 80 guesses with the bonds half made, and refined the lowest. DFT tried 1 of the lowest paths, and a lower one may exist. Moves between sites and conformers are taken to be faster than the step. One calculator jumped between all these structures, which is the likely cause of any warning on its trajectory's energy.", "known_errors": ["Against 15 barriers of small molecules on Ru, Rh, Ir and NiAl, derived from measurements (three are those of functionals that match molecular beams, one of them RPBE), the mean absolute error was 0.41 eV (46% of the mean size) in rev-vdW-DF2, 0.50 (55%) in r²SCAN+rVV10, 0.35 (39%) in optB88-vdW and 0.16 (18%) in RPBE. On average rev-vdW-DF2 put the 7 from the gas 0.56 eV (77%) too low, the 5 splittings on the surface 0.29 eV (31%) too low and the 3 recombinations 0.28 eV (22%) too high. In rev-vdW-DF2, 29 differences between them of over 0.2 eV (0.87 on average) were 58% off, and 86% had the right sign. So rev-vdW-DF2 missed our pass mark (0.2 eV and 25%, with differences under 50% off and 85% right in sign). RPBE met it. Trends between faces are barely tested. No measured case had a halogen, a precursor or a large ligand, or was on Mo or a silicide.", "In all 26 whole reactions that were checked against tabulated enthalpies (of metal halides, carbonyls and RuO₄), all four methods put the way from the gaseous precursor to the film too far uphill, by a mean 1.6 to 1.9 eV a molecule (47% to 57% of the mean size). Their spread doesn't show this error, and how it's shared among the steps is unknown.", "A random 162 steps were searched again on PET-MAD alone, about three times as hard and from another seed. In rev-vdW-DF2 its top was over 0.1 eV lower (about 14% of a typical barrier) in 24, and that much higher in 11. Only 10 of the lower ones were converged saddles that lead to the products, and those were at most 0.5 eV lower.", "As a test of the program alone, VASP made r²SCAN+rVV10 single points on the same structures for 1099 steps of smaller fragments without spin. Its barriers differed from our DFT code's by a mean 0.004 eV (0.6% of their mean size), and by at most 0.03."], "outcome": "On the lowest proposed path DFT couldn't converge this step's saddle, so the barrier is only an estimate, which may be too high or too low. The top is no stationary point: DFT relaxed it with its reacting coordinates held where PET-MAD's path was highest, and with springs on any other bond within the adsorbate that was about to part. Its distances from the slab were held too, as a first relaxation slid away from that point or was otherwise unsound. ", "reaction_energy_eV": {"rev-vdW-DF2": 1.41, "r²SCAN+rVV10": 1.47, "optB88-vdW": 1.45, "RPBE": 1.51, "range": "0.10 eV, 7% of their mean size (0.06 eV without RPBE)", "signs": "agree"}, "in_rev-vdW-DF2": {"apart": {"Hf(NH3)F2*": "Hf to 4 Hf and 1 N; F to 1 Hf (×2)", "Hf(NH2)(HF)F*": "Hf to 4 Hf and 1 N; F to 1 Hf; N to 1 Hf"}, "at_the_top": {"bonds_to_the_slab_Å": {"Hf1–N(s)": [2.21], "Hf1–Hf(s)": [3.12, 3.16, 3.31, 3.36], "F2–Hf(s)": [2.2], "F3–Hf(s)": [2.44]}, "own_bonds_Å": {"Hf1–F2": 2.02, "Hf1–F3": 2.6, "Hf1–N4": 2.07, "F3–H5": 0.94, "N4–H6": 1.02, "N4–H7": 1.02}, "bader_charge_e": -0.17, "bader_charges_e": {"Hf1": 1.37, "F2": -0.77, "F3": -0.81, "N4": -1.32, "H5": 0.7, "H6": 0.33, "H7": 0.34}, "work_function_eV": {"clean": 2.87, "with_it": 3.04}, "d_band_centre_of_the_bonded_atoms_when_clean_eV": 1.44, "largest_move_of_a_slab_atom_Å": 0.13, "wavenumbers_cm-1": "651i 421i 44 65 86 93 116 130 134 152 222 287 320 379 460 472 550 1474 3376 3471 3724", "structure_Å": "Hf1 0.00 0.00 2.19; F2 -1.75 1.00 2.11; F3 2.43 -0.93 2.31; N4 0.09 -0.83 4.09; H5 2.25 -1.71 2.79; H6 0.59 -0.46 4.91; H7 -0.44 -1.65 4.38; Hf(s) 1.22 2.11 -0.04; Hf(s) 2.24 -0.98 -0.12; Hf(s) -1.91 1.08 -0.08; Hf(s) -0.86 -2.02 -0.02; N(s) 0.16 0.06 -0.01"}}, "run_times": ["a search for a fragment's poses with the learned potential PET-MAD (87 atoms): 332 s on 16 vCPUs (AMD EPYC).", "a search for a step's saddles with the learned potential PET-MAD (87 atoms): 2,444 s on 16 vCPUs (Intel Xeon).", "rev-vdW-DF2 search for a saddle and its ends in our DFT code, with the learned potential PET-MAD choosing the steps (87 atoms): 995 s on 16 vCPUs (AMD EPYC).", "rev-vdW-DF2 relaxation of a slab in our DFT code (80 atoms): 41 s on 16 vCPUs (AMD EPYC).", "rev-vdW-DF2 single point on a slab in our DFT code, with a search for lower electronic states, 3 runs (80 to 87 atoms): 50 to 668 s each on 16 vCPUs (AMD EPYC, Intel Xeon).", "r²SCAN+rVV10 single point on a slab in our DFT code, with a search for lower electronic states, 2 runs (80 to 87 atoms): 185 to 307 s each on 16 vCPUs (AMD EPYC).", "optB88-vdW single point on a slab in our DFT code, with a search for lower electronic states, 2 runs (80 to 87 atoms): 68 to 117 s each on 16 vCPUs (AMD EPYC, Intel Xeon).", "RPBE single point on a slab in our DFT code, with a search for lower electronic states, 2 runs (80 to 87 atoms): 60 to 229 s each on 16 vCPUs (AMD EPYC, Intel Xeon).", "rev-vdW-DF2 relaxation of a held top in our DFT code, with the learned potential PET-MAD choosing the steps (87 atoms): 423 s on 16 vCPUs (Intel Xeon).", "rev-vdW-DF2 force constants of an adsorbate by finite differences in our DFT code, 2 runs (87 atoms): 383 to 864 s each on 16 vCPUs (AMD EPYC, Intel Xeon)."]}